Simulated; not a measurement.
{"formula": "CuGa2AsTe2", "space_group": "I-4m2", "property": "point defect", "of": {"defect": "Nd on Cu's site"}, "method": {"name": "r²SCAN+rVV10 supercell at one k-point, searched from several starting structures in PBEsol, corrected for its size, and set against HSE06's band edges, with the 4f electrons of Nd held in the core, as many as Nd³⁺ has", "program": "VASP 6.6.1, with our DFT code for the band edges and the permittivity, and pydefect 0.10.1 for the correction", "known_error": "This sort of defect wasn't checked systematically, but donors' levels deeper than 0.1 eV were 0.4 eV from measured ones on average, and anion vacancies' 0.6 eV; any level at which the 4f shell of Nd gains or loses an electron is missing, and so is any charge that needs one; formation energies were 0.5 eV off for Schottky and Frenkel pairs, nearly all in halides, and a like calculation of neutral oxygen vacancies was 0.8 eV off."}, "notes": ["The remaining notes are on the crystal's structure and ground state.", "The ground state's two gaps alone don't show whether spin–orbit coupling has inverted the bands.", "r²SCAN+rVV10 puts Cu's and Ag's filled d levels too high, so such a compound's gap is typically 0.6 to 1.1 eV too narrow, and can close.", "With spin–orbit coupling a gap in r²SCAN+rVV10 is usually too narrow, unless the bands are inverted, so it needn't be nearer the real one than the gap without."], "caution": "Some of these results are doubtful; see the notes after them.", "values": {"host_band_gap_eV": 0.94, "stable_charges": [2, 1, 0], "further_charges_may_be_stable": true, "transition_levels": [{"charges": "+2/+1", "above_valence_band_eV": 0.6, "below_conduction_band_eV": 0.34}, {"charges": "+1/0", "above_valence_band_eV": 0.65, "below_conduction_band_eV": 0.29}], "formation_energy_with_fermi_level_at_valence_band_top_eV": {"+2": 2.07, "+1": 2.67, "0": 3.33}, "formation_energy_with_fermi_level_in_mid_gap_eV": 3.01, "growth_for_these_energies": {"favours_the_defect": "most", "chemical_potentials_from_elements_at_0_K_eV": {"Nd": -3.71, "Cu": -0.02}, "in_equilibrium_with": ["the phases into which the crystal would decompose, in its place", "solid CuGaTe₂ from the Materials Project", "solid Cu₃Ga from the Materials Project", "solid GaTe from the Materials Project", "solid Nd₂Te₃ from the Materials Project"]}, "unpaired_electrons_outside_4f_shells": {"+2": 0, "+1": 1, "0": 0}, "capture_of_a_carrier": {"charge_before": 1, "captures": "hole", "zero_phonon_line_eV": 0.6, "relaxation_energy_eV": 0.43, "mean_phonon_energy_meV": 13, "huang_rhys_factor": 32.2, "classical_barrier_to_nonradiative_capture_eV": 0.02, "emission_peak_if_radiative_eV": null, "emission_width_at_300_K_eV": null}}, "structure": {"cell": {"a": 4.141, "c": 17.755}, "sites": [["Cu", "2a", 0, 0, 0], ["Ga", "4e", 0, 0, 0.3266], ["As", "2c", 0, 0.5, 0.25], ["Te", "4f", 0, 0.5, 0.582]], "relaxed_in": "r²SCAN+rVV10", "starting_structure": "a calculated one, made by putting other elements into a structure from the Materials Project or the Crystallography Open Database and relaxing it with the learned potential PET-OMat"}, "ground_state": {"method": "r²SCAN+rVV10", "program": "our DFT code", "energy_above_hull_meV_per_atom": 17, "magnetic_order": "none"}, "notes_on_the_results": {"notes": ["Charges from +2 to 0 were calculated, in a supercell of 54 atoms whose images lie 12.4 Å apart. There, at one mean-value k-point, away from Γ, VASP relaxed 13 defect structures with PBEsol, and then, with r²SCAN+rVV10, the best at each charge that the defect held. A relaxation stops, often at its first step in the second functional, once it is predicted to gain under 4 meV more in the first or 8 meV in the second, and that gain is counted. One that runs out of steps may have up to 50 meV left. The size correction (after Kumagai and Oba) uses a static permittivity of 12.3 to 12.5 by axis, from our DFT code's perturbation theory with r²SCAN. That functional gives this crystal a direct gap of only 0.42 eV, so the permittivity is a rough one, from a coarse k-mesh that avoids the points of high symmetry.", "Aligned by the mean electrostatic potential, HSE06's valence-band top lies 0.36 eV below r²SCAN+rVV10's, and its conduction-band bottom 0.19 eV above r²SCAN+rVV10's, whose gap is 0.40 eV with the supercell's settings. These values leave out spin–orbit coupling, which narrows the ground state's gap by 0.15 eV. Unless it is said below, a deep level stays put while those edges move, so its depth changes by that edge's shift.", "At a charge of +2, it has 5 Te at 2.89 to 3.45 Å, 1 Cu at 3.02 Å and 2 Ga at 3.30 to 3.35 Å, where Cu had 4 Te at 2.53 Å (of which 1 Te is now 3.70 Å away), and lies 1.7 Å off the site. At a charge of +1, with one unpaired electron and 69% of the atoms' spin on one Nd, one Ga and two Te, it has 2 Ga at 2.84 to 3.13 Å, 1 Cu at 2.92 Å, 5 Te at 3.01 to 3.27 Å and 1 As at 3.14 Å, where Cu had 4 Te at 2.53 Å (of which 1 Te is now 4.37 Å away), and lies 2.2 Å off the site. At a charge of 0, it has 2 Ga at 2.71 to 3.17 Å, 1 Cu at 2.94 Å, 1 As at 3.02 Å and 4 Te at 3.02 to 3.13 Å, where Cu had 4 Te at 2.53 Å (of which 1 Te is now 4.55 Å away), and lies 2.3 Å off the site.", "These energies put the crystal 17 meV per atom above its competing phases of other formulas, which is within the functional's error, so it is taken as level with them, which narrows the chemical potentials' range or fixes them.", "At a charge of +1 the defect can capture a hole from the valence-band top, which frees 0.60 eV. The atoms then move, by 9.7 amu^½ Å in mass-weighted distance, and give 0.43 eV to phonons, so the emission peaks at 0.17 eV. By the forces that set off that motion, the phonons' mean energy is 13 meV, and so the Huang–Rhys factor is 32. That makes the band 0.18 eV wide at half its height in the cold, and 0.36 eV at 300 K. The two states' parabolas cross 0.02 eV up, which is the classical barrier to capture without light. Any error in HSE06's gap passes into these energies. Stiff modes rule the phonons' mean energy, so the Huang–Rhys factor is a lower bound. This isn't the light of a transition within Nd's own d or f shells, which wasn't calculated. By these energies so much of what the capture frees goes to phonons that it would hardly give light, so its peak and width are only for information. In our tests in GaN, this method's emission peaks were 0.15 to 0.9 eV too low.", "At a charge of 0 at least one starting structure didn't settle, or rearranged the whole cell, and is left out. The 4f electrons of Nd are held in the core, so any band edge, level or trapping that they would bring is left out. No run was made at a negative charge, since the search stops where PBEsol shows no level of the defect's own for more electrons, so such a state isn't ruled out.", "These further numbers aren't settled. At a charge of +1 the search for a trapped electron found one that is bound by 0.34 eV, but only 20% of it lies on its leading atom. The distortion that traps the electron costs 0.43 eV, so that its light would peak at 0.17 eV.", "The charge +1 is stable by only 0.02 eV, which is within this method's error, so it may not be stable at all. At a charge of +1 and 0 it has moved so far that it is really an interstitial beside a vacancy. Only the nearest neighbours are listed, so longer bonds may be left out."]}, "run_times": {"this_property": ["Our DFT code, r²SCAN single point, 2 runs (6 atoms): 8 s (64 k-points) and 9 s (243 k-points) on 4 vCPUs (AMD EPYC).", "Our DFT code, r²SCAN single point with band energies, 3 runs (6 atoms): from 9 s (147 k-points, bands at 4 k-points) to 16 s (144 k-points, bands at 87 k-points) on 4 vCPUs (AMD EPYC), summing to 38 s.", "Our DFT code, HSE06 single point with band energies (6 atoms, 147 k-points, bands at 4 k-points): 87 s on 16 vCPUs (AMD EPYC).", "Our DFT code, HSE06 single point (6 atoms, 147 k-points): 37 s on 16 vCPUs (AMD EPYC).", "Our DFT code, r²SCAN DFPT permittivity and Born charges with their ground state (6 atoms, 64 k-points): 4.2 min on 4 vCPUs (AMD EPYC).", "Our DFT code, r²SCAN DFPT Γ-point phonons with their ground state (6 atoms, 64 k-points): 18 min on 4 vCPUs (AMD EPYC).", "pydefect, finite-size charge corrections, 19 runs: 2 to 3 s each on 4 vCPUs (AMD EPYC), summing to 45 s.", "Its runs, timed or not, include those on the perfect crystal, and any on an element, but not those behind its hull of competing phases."]}}